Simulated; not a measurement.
{"formula": "AlVO4", "space_group": "C222_1", "property": "elastic stiffness", "method": {"name": "r²SCAN, from the stresses under small strains with the atoms relaxed, at 0 K", "program": "dft", "known_error": "In our tests of r²SCAN on semiconductors and insulators without moments, the bulk modulus was typically 6% from the measured one (167 crystals), and the shear modulus 4%, mostly too high (57)."}, "notes": ["The remaining notes are on the crystal's structure and ground state.", "In our tests on thirteen oxides of pentavalent V, the gap in r²SCAN was from 13% narrower than the measured one to 30% wider, and more often wider."], "caution": "Some of these results are doubtful; see the notes after them.", "values": {"bulk_modulus_GPa": null, "shear_modulus_GPa": null, "young_modulus_GPa": null, "poisson_ratio": null, "elastically_stable": null, "elastic_constants_GPa": null, "density_g_per_cm3": 1.89}, "structure": {"cell": {"a": 7.933, "b": 7.932, "c": 7.922}, "sites": [["Al", "4a", 0.2389, 0, 0], ["V", "4b", 0, 0.2611, 0.25], ["O", "8c", 0.1115, 0.1377, 0.1153], ["O", "8c", 0.1344, 0.3848, 0.3618]], "relaxed_in": "r²SCAN", "starting_structure": "a calculated one from the Alexandria database"}, "ground_state": {"method": "r²SCAN", "program": "dft", "energy_above_hull_meV_per_atom": 40, "magnetic_order": "none"}, "notes_on_the_results": {"notes": ["A strain of about 1% moves atoms by up to 0.19 Å, too far for the stresses to be taken as linear in it, so there are no reliable elastic constants. The crystal is very soft along that motion, or unstable. Atoms of the site O1, counting that element's sites in the structure's order, move furthest, one of them roughly along [11−1], under the strain ε₃ = −1%, ε₆ = −1.5% (x along a and y in the plane of a and b).", "A linear fit to the stresses all the same gives, in GPa, C₁₁ = 34.7, C₁₂ = 4.1, C₁₃ = 0.8, C₂₂ = 35.2, C₂₃ = 1.2, C₃₃ = 29.1, C₄₄ = 34.0, C₅₅ = 34.1, C₆₆ = 22.0 (atoms relaxed under strains of about 1%, x along a and y in the plane of a and b). Hill's mean of those gives a bulk modulus of 12.3 GPa and a shear modulus of 22.8 GPa. These numbers may be far off, and don't count as results.", "The remaining notes are on the crystal's structure and ground state.", "The crystal lies 40 meV per atom above another structure of this formula, one from the Materials Project in space group P-1."]}, "run_times": {"this_property": ["r²SCAN relaxation in a fixed cell for the elastic constants, 6 runs (12 atoms, 72 k-points): from 18 s (5 steps) to 61 s (16 steps) on 16 vCPUs (AMD EPYC), summing to 3.5 min."]}}